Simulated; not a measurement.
{"formula": "ScTaRh2", "space_group": "P4/mmm", "property": "optical response and colour of a metal", "method": {"name": "r²SCAN", "program": "dft", "known_error": "In our tests on 21 metals, its reflectance near 633 nm missed the measured one by 4 percentage points in the median, but by 19 to 28 in copper, TiN and AuAl₂, and in an earlier test by 38 in VN."}, "notes": ["The spectrum is that of independent particles, without local fields or spin–orbit coupling. The free electrons' damping isn't calculated, but taken as 0.1 eV. The transitions between bands are smeared by 0.1 eV, and their lifetimes, which would smooth peaks and dips, are left out.", "A reflectance is a flat surface's at normal incidence, and the colour is that of its mirror reflection in daylight. They and ε are means over polarisations. The film is free-standing and has that mean ε, and the sunlight is AM1.5G. The sphere is far smaller than the wavelength, and a value for a range is a mean over photon energy. The dip is the lowest clear local minimum from 390 to 750 nm, and its place is only rough.", "The lowest plasmon is taken as the first energy at which ε₁ rises through zero with an ε₂ under 2, or under 5 if that zero is sharp. The strongest peak of energy loss can lie far higher. Over 8 eV ε₁ often grazes zero, so the plasmon can be many eV wide, and another zero could have counted. Its energy hasn't been tested against measurement."], "structure": {"cell": {"a": 3.02, "c": 7.064}, "sites": [["Sc", "1a", 0, 0, 0], ["Ta", "1b", 0, 0, 0.5], ["Rh", "2h", 0.5, 0.5, 0.2534]], "relaxed_in": "r²SCAN", "starting_structure": "a calculated one from the Alexandria database"}, "values": {"unscreened_plasma_energy_of_free_electrons_eV": 5.54, "least_unscreened_plasma_energy_over_polarisations_eV": 5.05, "polarisation_of_plasmon_and_onset": "along c", "lowest_plasmon_eV": 12.48, "interband_onset_eV": null, "reflectance_percent": {"450 nm": 45, "550 nm": 51, "633 nm": 53, "650 nm": 53}, "permittivity_at_633_nm": {"ε1": -0.83, "ε2": 18}, "dip_in_reflectance": {"wavelength_nm": 390, "reflectance_percent": 42}, "interband_ε2": {"0.5 eV": 42, "0.75 eV": 35, "1 eV": 28, "1.25 eV": 32, "1.5 eV": 28, "2 eV": 17, "3 eV": 12, "5 eV": 13}, "plasmonic_quality_−ε1/ε2_at_633_nm": 0.05, "colour_CIELAB": {"L*": 76, "a*": 0, "b*": 6, "C*": 6}, "sunlight_absorbed_by_an_opaque_piece_percent": 40, "daylight_through_a_10_nm_film_percent": 27, "width_of_hyperbolic_range_eV": 0.0, "absorption_of_a_small_sphere_in_water_um2_per_um3": {"400 to 700 nm": 16, "700 to 1350 nm": 5.2}, "mean_interband_ε2_from_800_to_2500_nm": 32}, "ground_state": {"method": "r²SCAN", "program": "dft", "energy_above_hull_meV_per_atom": 90, "magnetic_order": "none"}, "notes_on_the_results": {"notes": ["The free electrons' plasma energy is 5.54 eV (5.1 across c and 6.4 along c). The plasmon is given for light polarised along c, where the crystal conducts best. That polarisation's ε₁ first rises through zero at 2.19 eV, but with an ε₂ of 12 that is too damped to count as a plasmon. The lowest zero that is sharp, or has little loss, is the plasmon at 12.48 eV.", "Up to 8 eV, the mean ε₂ of the transitions between bands has a local peak of 17 at 4.0 eV. For light polarised along c, the ε₂ of the transitions between bands is already over 1 at 0.3 eV, the lowest energy that is looked at, so no onset is given. A clear window, in which it stays under 1 just above the plasmon, is looked for only where the plasmon lies under 5 eV.", "At 633 nm, depending on the polarisation, it reflects 54% across c and 51% along c, a contrast of 3 points.", "The absorption of a small sphere of it in water has no strong, clear peak between 0.5 and 5 eV, but rises to 42 μm² per μm³ by 5 eV. The sphere's plasmon needs ε₁ near −3.5 and a small ε₂.", "From 4.06 eV to 4.71 eV, ε₁ is negative for one polarisation and positive for another, and that is the widest of several such stretches. But to count as hyperbolic it has to be larger in size than ε₂ in both, and no such range is 0.05 eV wide. Within that stretch it comes nearest at 4.44 eV, where ε is −2.9 + 14i across c and 5.9 + 21i along c."]}, "run_times": {"this_property": ["r²SCAN single point with independent-particle optics (4 atoms, 968 k-points, 484-point k-mesh for the optics, 71 bands, k·p interpolation between the k-points): 34 s on 4 vCPUs (AMD EPYC)."]}}